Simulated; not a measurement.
{"formula": "Ni2FeSe4", "space_group": "C2/m", "property": "relaxed structure and formation energy", "method": {"name": "r²SCAN", "program": "dft", "known_error": "On magnetic metals in our tests, it missed measured formation enthalpies by 0.08 eV per atom and volumes by 2% on average. Its competing phases and elements may have used any of our builds. Put on one zero, their energies agreed within 0.13 meV per atom in nine of ten, but about one magnetic run in fifty ended in another state."}, "notes": ["A learned potential took the relaxation's first steps, and DFT finished it. No distortion of lower symmetry was looked for, except any that an order of spins or orbitals brings, so the crystal may be unstable against one.", "The hull is built from a list of measured and predicted phases of these elements, in the same method. Most of those were relaxed by a learned potential and then loosely by DFT, which in a few left the potential's cell as it was.", "In our tests the cohesive energies of 22 transition metals missed by 0.4 eV per atom on average, and a compound carries its elements' errors in proportion.", "The states at the Fermi level are averaged over about 0.1 eV.", "A label such as Se1 counts that element's sites, in the structure's order.", "The formation energy is relative to ferromagnetic fcc Ni, ferromagnetic bcc Fe and trigonal Se.", "A real form can lie above another if it is made at high pressure or temperature. DFT can also misrank two forms, as r²SCAN puts rutile above anatase, and hcp Co above bcc.", "A non-collinear magnetic order, of which none was calculated, may be lower.", "Without a U, r²SCAN can turn an insulating sulfide or selenide with moments into a metal, as r²SCAN did GaV₄S₈ in our tests, though most such metals had no gap in HSE06 either.", "r²SCAN can give a metal moments that are too large, or that the real one lacks, and can choose the wrong order."], "caution": "Some of these results are doubtful; see the notes after them.", "structure": {"cell": {"a": 12.663, "b": 3.611, "c": 6.262, "beta": 119.21}, "sites": [["Ni", "4i", 0.2586, 0, 0.2729], ["Fe", "2a", 0, 0, 0], ["Se", "4i", 0.1264, 0, 0.4553], ["Se", "4i", 0.3645, 0, 0.0294]], "relaxed_in": "r²SCAN", "before_relaxation": {"source": "a calculated one from the Alexandria database", "space_group": "P-1", "cell": {"a": 3.811, "b": 5.884, "c": 6.02, "alpha": 63.48, "beta": 87.63, "gamma": 76.84}, "sites": [["Ni", "2i", 0.3609, 0.4523, 0.3112], ["Fe", "1a", 0, 0, 0], ["Se", "2i", 0.0785, 0.7654, 0.4493], ["Se", "2i", 0.4155, 0.2413, 0.0418]]}}, "values": {"formation_energy_eV_per_atom": -0.337, "energy_above_hull_meV_per_atom": 48, "cohesive_energy_eV_per_atom": 3.78, "band_gap_eV": 0.0, "states_at_fermi_level_per_eV_per_atom": 0.44, "unenhanced_sommerfeld_coefficient_mJ_per_K2_per_mol_of_atoms": 1.04, "density_g_per_cm3": 6.5, "volume_Å3_per_atom": 17.85, "magnetic_order": "ferrimagnetic", "kind_of_order_is_decided_in_this_method": true, "net_moment_μB_per_formula_unit": 1.77, "dimensions_of_bonding": 3, "is_polar": false, "nearest_neighbours_Å": {"Ni–Se": 2.42, "Fe–Se": 2.5}, "neighbours": {"Ni": "6 Se at 2.42 to 2.53 Å and 1 Fe at 2.86 Å [NiSe₆ octahedron, angles 82 to 96°]", "Fe": "6 Se (2 at 2.50 and 4 at 2.56 Å) and 2 Ni at 2.86 Å [FeSe₆ octahedron]", "Se1": "3 Ni (2 at 2.42 and 1 at 2.44 Å) and 1 Fe at 2.50 Å", "Se2": "3 Ni (1 at 2.47 and 2 at 2.53 Å) and 2 Fe at 2.56 Å"}, "shortest_distances_of_other_pairs_Å": {"Ni–Ni": 3.46, "Fe–Fe": 3.61}, "lowest_mixture_of_other_formulas": [{"formula": "Ni3Se4", "space_group": "Fd-3m", "share_of_atoms": 0.625, "formation_energy_eV_per_atom": -0.368, "structure_is_from": "the Materials Project"}, {"formula": "Fe4Se5", "space_group": "P4/n", "share_of_atoms": 0.321, "formation_energy_eV_per_atom": -0.429, "structure_is_from": "our own calculations"}, {"formula": "NiSe2", "space_group": "Pa-3", "share_of_atoms": 0.054, "formation_energy_eV_per_atom": -0.325, "structure_is_from": "the Materials Project"}], "energy_above_that_mixture_meV_per_atom": 48}, "measured": ["Measured: band gap 0 eV (metallic, no gap)."], "notes_on_the_results": {"notes": ["The crystal's relaxation moved far from the starting structure.", "The crystal's relaxation began in space group P-1 with 7 atoms in the primitive cell, and ended within 0.03 Å of the higher symmetry of space group C2/m.", "Through its 6 Se, Ni shares a face with 1 Fe, edges with 6 Ni, and corners with 6 Fe. Through its 6 Se, Fe shares faces with 2 Ni, edges with 2 Fe, and corners with 12 Ni.", "Another structure of this formula, one built by analogy in space group Fd-3m, lies 44 meV per atom below the crystal. That structure has a formation energy of −0.380 eV per atom and 18.8 Å³ per atom, and is listed with 14 atoms in its primitive cell. On its own mesh of k-points, that structure's gap is zero in r²SCAN (a full calculation may find another magnetic order, and a gap that differs by about 1 eV).", "The relaxed crystal is itself among the listed phases, one from the Materials Project, and the Materials Project or the COD lists a sample in that entry's space group, which needn't be the relaxed crystal's."]}, "run_times": {"relaxation_and_ground_state": ["The learned potential PET-OMat, first guess at the structure, which DFT may not use (7 atoms): 17 s on 4 vCPUs (Intel Xeon).", "r²SCAN single point (7 atoms, 96 k-points, spin-polarised): 16 s on 4 vCPUs (AMD EPYC).", "r²SCAN single point, 22 runs (light settings): from 8 s (7 atoms, 384 k-points) to 56 s (14 atoms, 192 k-points, spin-polarised) on 16 vCPUs, summing to 7.3 min.", "r²SCAN relaxation, 8 runs: from 18 s (7 atoms, 324 k-points, 7 steps) to 64 s (7 atoms, 768 k-points, spin-polarised, 6 steps) on 16 vCPUs (AMD EPYC), summing to 5.4 min.", "r²SCAN single point with band energies, 2 runs (7 atoms, 768 k-points, bands at 470 k-points, spin-polarised): 40 to 43 s each on 16 vCPUs (AMD EPYC).", "Together these used 3.8 vCPU-hours."]}}